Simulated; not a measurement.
{"formula": "Sc3RuAg2", "space_group": "P4/mmm", "property": "Bader charges", "method": {"name": "r²SCAN, with Bader's analysis of the density", "program": "our DFT code", "known_error": "In our tests on over 100 crystals, our DFT code's and VASP's mean charges of an element differed by 0.01 e in the median, and by about 0.3 e at most, in perchlorates, where our DFT code's match a calculation with all the electrons."}, "notes": ["A Bader charge is not an oxidation state: in a salt it's usually smaller, and in an alloy it also counts how the atoms share the space.", "Our own script averages the atoms' charges, and gives any maximum of the density on a bond between two like atoms of a non-metal or metalloid to those atoms.", "Electrons between the atoms, as in an electride, count as an atom's unless the density has a maximum there."], "structure": {"cell": {"a": 3.277, "c": 10.424}, "sites": [["Sc", "1a", 0, 0, 0], ["Sc", "2g", 0, 0, 0.3541], ["Ru", "1d", 0.5, 0.5, 0.5], ["Ag", "2h", 0.5, 0.5, 0.1756]], "relaxed_in": "r²SCAN", "starting_structure": "a calculated one from the Alexandria database"}, "values": {"mean_charges_e": {"Sc": 1.52, "Ru": -1.85, "Ag": -1.35}, "mean_basin_volumes_Å3": {"Sc": 11.4, "Ru": 25.1, "Ag": 26.4}}, "ground_state": {"method": "r²SCAN", "program": "our DFT code", "energy_above_hull_meV_per_atom": 5, "magnetic_order": "none"}, "run_times": {"this_property": ["Our DFT code, r²SCAN single point with Bader charges (6 atoms, 768 k-points): 14 s on 4 vCPUs (AMD EPYC)."]}}